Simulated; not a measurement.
{"formula": "C14H10CuN6O4", "space_group": "Cc", "property": "band gap and magnetic moments under pressure", "method": {"name": "r²SCAN+rVV10, from cells of slightly less and more volume with the shape and atoms relaxed, at 0 K", "program": "dft", "known_error": "In our tests of r²SCAN on nine mostly stiff crystals without moments, the gap's dE/d ln V was on average 1.0 eV from the measured one and its dE/dP 7 meV per GPa, though a soft crystal's error per GPa can be many times that, and those tests say nothing of a magnet's slopes."}, "notes": ["Its molecules, chains or layers are only weakly bound to one another, so the modulus, and any slope per GPa, is rough.", "The remaining notes are on the crystal's structure and ground state.", "r²SCAN binds monovalent Cu in oxides too weakly against divalent Cu and the metal, by about 0.1 eV for each Cu atom in our test against measurement. So it makes Cu₂O unstable against CuO and Cu, though the real one is stable.", "Without a U, the gap in r²SCAN+rVV10 of a compound with moments on an open d shell can be several times too narrow.", "r²SCAN+rVV10 can choose the wrong magnetic order, or give one to a crystal that really has none."], "caution": "Some of these results are doubtful; see the notes after them.", "values": {"gap_slope_with_pressure_meV_per_GPa": -18.0, "gap_slope_with_log_volume_eV": 0.37, "least_direct_gap_slope_with_log_volume_eV": 0.37, "log_moment_slope_with_log_volume": null, "hydrostatic_bulk_modulus_GPa": 20.4}, "structure": {"cell": {"a": 14.122, "b": 12.109, "c": 9.25, "beta": 108.4}, "sites": [["Cu", "4a", 0, 0.1281, 0.0005], ["C", "4a", 0.0075, 0.3915, 0.2034], ["C", "4a", 0.0408, 0.039, 0.3153], ["C", "4a", 0.0783, 0.2495, 0.6878], ["C", "4a", 0.1207, 0.3016, 0.591], ["C", "4a", 0.1271, 0.2621, 0.844], ["C", "4a", 0.2081, 0.3661, 0.6452], ["C", "4a", 0.2152, 0.3247, 0.8972], ["C", "4a", 0.2572, 0.3791, 0.799], ["C", "4a", 0.32, 0.0075, 0.1062], ["C", "4a", 0.3326, 0.0954, 0.5463], ["C", "4a", 0.4031, 0.05, 0.2147], ["C", "4a", 0.4239, 0.1524, 0.5932], ["C", "4a", 0.4462, 0.4857, 0.2026], ["C", "4a", 0.4949, 0.0073, 0.7631], ["O", "4a", 0.0715, 0.0015, 0.4491], ["O", "4a", 0.0803, 0.1159, 0.2648], ["O", "4a", 0.4061, 0.4091, 0.2532], ["O", "4a", 0.4153, 0.4784, 0.5683], ["N", "4a", 0.1059, 0.2251, 0.9705], ["N", "4a", 0.1747, 0.2592, 0.0933], ["N", "4a", 0.2403, 0.3188, 0.0516], ["N", "4a", 0.2712, 0.1621, 0.439], ["N", "4a", 0.3181, 0.2529, 0.4193], ["N", "4a", 0.4099, 0.2485, 0.5111], ["H", "4a", 0.01, 0.2027, 0.645], ["H", "4a", 0.0573, 0.4701, 0.8497], ["H", "4a", 0.0781, 0.3481, 0.2378], ["H", "4a", 0.0852, 0.2933, 0.4694], ["H", "4a", 0.197, 0.1494, 0.3727], ["H", "4a", 0.238, 0.4057, 0.5638], ["H", "4a", 0.2489, 0.05, 0.0702], ["H", "4a", 0.3016, 0.3533, 0.1345], ["H", "4a", 0.3228, 0.4302, 0.8429], ["H", "4a", 0.3983, 0.1302, 0.2637]], "relaxed_in": "r²SCAN+rVV10", "starting_structure": "a measured one from the Crystallography Open Database"}, "ground_state": {"method": "r²SCAN+rVV10", "program": "dft", "energy_above_hull_meV_per_atom": 262, "band_gap_eV": 1.19, "magnetic_order": "ferromagnetic", "kind_of_order_is_decided_in_this_method": false}, "notes_on_the_results": {"notes": ["With 2% less and more volume (steps of 0.02 in ln V), and the shape and atoms relaxed, in the same magnetic order, the pressure changes by +0.44 and −0.38 GPa, which is a bulk modulus of 20.4 GPa. Each 1% of volume changes a by 0.22%, b by 0.41% and c by 0.39%, and the angles too.", "The r²SCAN+rVV10 gap changes by −9 meV when squeezed and by +6 meV when stretched, so dE/d ln V is 0.37 eV and dE/dP is −18.0 meV per GPa.", "The gap stays direct, so the least direct gap has nearly the same slope.", "The moments are too weak for a slope, at 0.033 μB per atom. From the squeezed cell to the stretched one, the integral of the spin density's size is 0.033, 0.033 and 0.033 μB per atom.", "A slope of under 1 eV in the volume is within the method's error, so even its sign is unsure.", "The remaining notes are on the crystal's structure and ground state.", "The magnetic order is undecided, since the lowest states are too close to rank with confidence."]}, "run_times": {"this_property": ["r²SCAN+rVV10 relaxation in a fixed cell, 9 runs (70 atoms, 48 k-points, spin-polarised): from 2.2 min (1 step) to 11 min (8 steps) on 16 vCPUs, summing to 56 min.", "r²SCAN+rVV10 single point with band energies, 3 runs (70 atoms, 48 k-points, spin-polarised): from 69 s (bands at 27 k-points) to 2.8 min (bands at 28 k-points) on 16 vCPUs, summing to 6.2 min.", "Together these used 17 vCPU-hours."]}}